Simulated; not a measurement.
{"step": "Rh(acac)(cod)* → Rh(cyclo[CH2CH2CHCHCH2CHCHCH])(acac)* + H*", "covered_by": "NH*, 6 in the cell, or 3.8 a nm²", "abbreviations": {"acac": "acetylacetonate, C5H7O2", "cod": "1,5-cyclooctadiene, C8H12"}, "face": "Rh(111)", "about": "Part of a network of reactions for the thermal atomic layer deposition of Rh on itself. The slab was cut from the crystal at rev-vdW-DF2's lattice (a = 3.811 Å), and is 6.6 Å thick, with its lowest 50% of atoms held. In rev-vdW-DF2's tests of this slab with Cl, CO and an adatom, a finer k-mesh than the energies' moved an energy of adsorption by up to 0.01 eV (0.6%), a wider cell (where the site was the same) by 0.04 eV (2.1%), and more held layers by 0.06 eV (3.0%), where the percentages are of those energies' mean size. The clean slab has no moment in rev-vdW-DF2, but r²SCAN+rVV10 has a magnetic state that is 3 meV an atom lower, which isn't used.", "method": "Plane-wave PAW DFT in our DFT code. rev-vdW-DF2 made the structures and vibrations, from starts that learned potentials proposed, and r²SCAN+rVV10, optB88-vdW and RPBE are single points on those structures. optB88-vdW is close kin to rev-vdW-DF2, so their agreement shows little. RPBE has no dispersion, so it binds large fragments too weakly, to the slab and to each other. A star marks what is adsorbed. Energies are electronic, with no zero-point energy unless they say so. PET-MAD ran with D3 dispersion. The slab is Rh100, with its lowest 50 atoms held, in a cell of 1.57 nm² by 25 Å, with a dipole correction. Its k-mesh is 2×2 shifted for structures and 3×3 for energies, which are extrapolated from a Gaussian smearing of 0.2 eV. Each energy had a search for lower electronic states. rev-vdW-DF2's also tested for a magnet, and the other methods have spin only where it found one. In a bond or a structure the slab's atoms are marked (s) and the layer's (l), and z is from the slab's highest atom under the layer alone. Atoms count as bonded within 1.22 times the sum of their covalent radii plus 0.1 Å, and hollows of different stacking aren't told apart. Wavenumbers are with the slab held still, so by the reduced mass the stretch of a bond to one of its atoms is too low, by up to about half where that atom is much the lighter. The layer is held still too, so the stretch of a heavy atom's bond to one of its light atoms can be several times too low. The layer's copies are spectators, and whatever the equation names is added to them. Every structure has that same count, which stay whole on the slab but are arranged anew, and its energy is taken against the layer alone, as its own search arranged it, which needn't be the lowest way. What is added can squeeze the spectators into the rest of a small cell, which can cost more than on a wide face at this coverage. Only a metal atom that is added, bare or in a complex, may bond to spectators, and not if one of its ligands is their like. Any other bond to one counts as another species, and so as another step. Whether such a layer would form, or last at a process's temperature, isn't tested here. Each reactant and product is at its lowest found, in a cell of its own with the whole layer. But Rh(acac)(cod)* was sought by landing the free molecule, so a lower form may lie behind a barrier. A path may pass through such a form, and the values still count from the given one.", "the_layer_alone_in_rev-vdW-DF2": {"copies_by_their_bonds": {"N to 3 Rh": 6}}, "search": "The learned potential PET-MAD began 18 scans and 40 guesses with the bonds half made, tried tops in 112 further arrangements of the spectators, and refined the lowest. DFT tried 3 of its lowest paths, and a lower one may exist. Moves between sites, of the spectators too, are taken to be faster than the step.", "known_errors": ["Against 15 barriers of small molecules on Ru, Rh, Ir and NiAl, derived from measurements (three are those of functionals that match molecular beams, one of them RPBE), the mean absolute error was 0.41 eV (46% of the mean size) in rev-vdW-DF2, 0.50 (55%) in r²SCAN+rVV10, 0.35 (39%) in optB88-vdW and 0.16 (18%) in RPBE. On average rev-vdW-DF2 put the 7 from the gas 0.56 eV (77%) too low, the 5 splittings on the surface 0.29 eV (31%) too low and the 3 recombinations 0.28 eV (22%) too high. In rev-vdW-DF2, 29 differences between them of over 0.2 eV (0.87 on average) were 58% off, and 86% had the right sign. So rev-vdW-DF2 missed our pass mark (0.2 eV and 25%, with differences under 50% off and 85% right in sign). RPBE met it. Trends between faces are barely tested. No measured case had a halogen, a precursor or a large ligand, or was on Mo or a silicide.", "In all 26 whole reactions that were checked against tabulated enthalpies (of metal halides, carbonyls and RuO₄), all four methods put the way from the gaseous precursor to the film too far uphill, by a mean 1.6 to 1.9 eV a molecule (47% to 57% of the mean size). Their spread doesn't show this error, and how it's shared among the steps is unknown.", "That check is of clean faces. Among spectators only two values were checked, water's binding among O on Ru and CO's barrier to burning among O on Rh (with 0.44 of a layer, against the measured 0.5), and the mean absolute error was 0.18 eV (20% of the mean size) in rev-vdW-DF2, 0.33 (37%) in r²SCAN+rVV10, 0.18 (21%) in optB88-vdW and 0.27 (30%) in RPBE. These are too few for a pass.", "A lower arrangement may exist. A fragment that is no step's reactant has seldom had such a start.", "Of 161 random states and tops on covered faces, a search twice as long from another seed found one lower by over 0.1 eV for 29 (18%), by 1.12 eV at most, and only a higher one for 25. It found one for 1 of the 2 that had none.", "In 14 random cases with no spin in the narrower cells, VASP's r²SCAN+rVV10 gave the saddles' heights over their two ends within 0.008 eV of this program's on average (1.0% of their mean size), and 0.04 eV at worst."], "outcome": "The top is a saddle that was converged on DFT's forces, with a negative curvature along its mode. DFT relaxations from its two sides gave the structures before and after it. Those could stop at 0.05 eV/Å, so either may be a shelf and no true minimum.", "top_above_the_reactants_eV": {"covered": {"rev-vdW-DF2": 0.89, "r²SCAN+rVV10": 0.84, "optB88-vdW": 1.06, "RPBE": 1.33, "range": "0.49 eV, 48% of their mean size (0.22 eV without RPBE)"}, "clean": {"rev-vdW-DF2": 0.74, "r²SCAN+rVV10": 0.71, "optB88-vdW": 0.89, "RPBE": 1.06}}, "top_above_the_free_molecule_eV": {"covered": {"rev-vdW-DF2": -1.03, "r²SCAN+rVV10": -1.75, "optB88-vdW": -0.96, "RPBE": 2.73, "range": "4.48 eV, 277% of their mean size (0.79 eV without RPBE)", "signs": "differ, but only by RPBE's"}, "clean": {"rev-vdW-DF2": -1.95, "r²SCAN+rVV10": -2.67, "optB88-vdW": -1.85, "RPBE": 1.56}}, "rise_of_the_top_from_the_clean_face_eV": {"rev-vdW-DF2": 0.92, "r²SCAN+rVV10": 0.91, "optB88-vdW": 0.89, "RPBE": 1.16, "range": "0.27 eV, 28% of their mean size (0.03 eV without RPBE)", "signs": "agree"}, "rates": {"about": "By transition-state theory, at kT/h over the highest in free energy of the top and the two sides, with no tunnelling, diffusion or count of equivalent paths. Where two fragments meet, a constant is per site, and is to be multiplied by both coverages. The adsorbate's atoms vibrate harmonically on a rigid slab, with imaginary modes and those under 50 cm⁻¹ raised to that, which understates the entropy of what is loosely bound. They leave out the layer's own vibrations and the entropy of its arrangements. The products apart have no energy here, so no rise to them is counted.", "°C": [200, 300, 400], "forward": {"rev-vdW-DF2_zero_point_change_to_the_top_eV": -0.2, "rev-vdW-DF2_prefactor_over_the_top_at_300_°C_per_s": "3.1e+12", "log10_rate_constant_per_s": {"rev-vdW-DF2": [5.0, 6.4, 7.4], "r²SCAN+rVV10": [5.5, 6.8, 7.7], "optB88-vdW": [3.2, 4.9, 6.1], "RPBE": [0.4, 2.6, 4.1], "range": [5.1, 4.2, 3.6], "range_without_RPBE": [2.3, 1.9, 1.6]}}, "from_the_gas": {"about": "Of an ideal gas that is trapped at every collision, and then either leaves or takes this step, on 15 sites a nm². It assumes a free way to where the path begins, which may be a ready hole in the layer, so the real chance may be orders of magnitude lower.", "collisions_per_site_and_s_at_10_Pa": [4600.0, 4200.0, 3800.0], "log10_chance_per_collision_if_the_way_in_is_free": {"rev-vdW-DF2": [0.0, 0.0, 0.0], "r²SCAN+rVV10": [0.0, 0.0, 0.0], "optB88-vdW": [0.0, 0.0, 0.0], "RPBE": [-34.8, -30.1, -26.7], "range": [34.8, 30.1, 26.7], "range_without_RPBE": [0.0, 0.0, 0.0]}}}, "in_rev-vdW-DF2": {"apart": {"Rh(acac)(cod)*": "Rh to 2 Rh; C to 1 Rh (×3); O to 1 Rh (×2)"}, "along_the_path": {"before": {"eV_against_the_top_on_the_structures_mesh": -0.94, "parting_C23–H24_Å": 1.11, "bonded": "Rh to 2 Rh; C to 1 Rh (×3); O to 1 Rh (×2)"}, "top": {"eV_against_the_top_on_the_structures_mesh": 0.0, "parting_C23–H24_Å": 1.52, "bonded": "Rh to 2 Rh; C to 1 Rh (×4); O to 1 Rh (×2); H to 1 Rh (×2)"}, "after": {"eV_against_the_top_on_the_structures_mesh": -0.72, "parting_C23–H24_Å": 2.48, "bonded": "Rh to 2 Rh; C to 1 Rh (×4); O to 1 Rh (×2); H to 3 Rh; H to 1 Rh"}}, "at_the_top": {"bonds_to_the_slab_Å": {"Rh1–Rh(s)": [2.81, 2.85], "C6–Rh(s)": [2.27], "O7–Rh(s)": [2.18], "C8–Rh(s)": [2.17], "C10–Rh(s)": [2.14], "O15–Rh(s)": [2.14], "C23–Rh(s)": [2.32], "H24–Rh(s)": [1.62], "H27–Rh(s)": [1.96]}, "own_bonds_Å": {"C2–C6": 1.51, "Rh1–O7": 2.12, "C6–O7": 1.36, "C6–C8": 1.44, "C8–C10": 1.47, "C10–C11": 1.52, "Rh1–O15": 2.13, "C10–O15": 1.39, "Rh1–C16": 2.11, "Rh1–C18": 2.13, "C16–C18": 1.42, "C18–C20": 1.52, "C20–C23": 1.54, "Rh1–C26": 2.14, "C23–C26": 1.51, "Rh1–C28": 2.1, "C26–C28": 1.43, "C28–C30": 1.52, "C16–C33": 1.51, "C30–C33": 1.53}, "bader_charge_e": -0.54, "bader_charges_e": {"Rh1": 0.64, "C2": 0.03, "C6": 0.52, "O7": -1.03, "C8": -0.09, "C10": 0.47, "C11": 0.03, "O15": -1.0, "C16": -0.07, "C18": -0.1, "C20": 0.04, "C23": -0.08, "C26": -0.11, "C28": -0.07, "C30": 0.05, "C33": 0.06}, "work_function_eV": {"the_layer_alone": 4.21, "with_it": 3.43}, "wavenumbers_cm-1": "945i 52 75 94 98 107 121 122 175 181 185 192 222 240 250 251 265 274 284 315 325 355 368 377 390 393 410 422 459 477 492 522 545 559 589 653 677 695 766 797 809 823 830 851 854 862 885 907 935 940 967 991 992 1000 1006 1024 1032 1051 1073 1127 1141 1145 1169 1180 1191 1202 1209 1227 1256 1258 1282 1290 1316 1327 1333 1350 1371 1393 1407 1411 1415 1421 1423 1429 1439 1450 1911 2516 2837 2845 2885 2886 2893 2902 2946 2950 2964 2978 2980 2987 3009 3012 3016 3023 3035", "to_the_nearest_spectators_Å": ["H4–H(l) 2.13", "H14–H(l) 2.56", "H19–N(l) 2.95"], "structure_Å": "Rh1 0.00 0.00 2.36; C2 -1.90 3.70 3.04; H3 -1.84 3.39 4.09; H4 -1.03 4.34 2.82; H5 -2.83 4.27 2.88; C6 -1.85 2.46 2.17; O7 -0.57 2.01 2.03; C8 -3.05 1.68 2.08; H9 -3.92 2.17 2.53; C10 -3.19 0.21 1.97; C11 -4.12 -0.43 2.98; H12 -3.66 -0.37 3.99; H13 -4.28 -1.49 2.73; H14 -5.09 0.08 3.01; O15 -2.01 -0.51 1.86; C16 1.13 0.74 3.98; H17 0.89 1.81 4.06; C18 2.02 0.40 2.92; H19 2.40 1.24 2.32; C20 2.92 -0.83 2.90; H21 3.29 -1.04 3.93; H22 3.82 -0.60 2.30; C23 2.24 -2.10 2.34; H24 3.15 -2.90 1.42; H25 2.53 -2.98 2.96; C26 0.73 -2.01 2.37; H27 0.20 -2.80 1.75; C28 0.02 -1.71 3.57; H29 -1.03 -2.04 3.60; C30 0.70 -1.55 4.92; H31 0.08 -2.02 5.70; H32 1.66 -2.08 4.92; C33 0.91 -0.06 5.24; H34 1.74 0.09 5.95; H35 0.00 0.33 5.73; Rh(s) -1.39 0.02 -0.13; Rh(s) 1.30 0.14 -0.13; Rh(s) -2.76 2.49 0.09; Rh(s) -0.11 2.40 -0.06; Rh(s) -4.01 0.10 0.00; Rh(s) 2.63 -2.22 0.05; Rh(s) -0.02 -2.23 -0.11; H(l) -1.38 6.35 2.22; H(l) -6.83 1.80 2.27; N(l) 2.64 3.95 1.19"}}, "notes": ["In RPBE the reactant lies above the free molecule at this structure, so barriers and rates from that state mean little there."], "doubts": ["The barrier to getting through the layer from the gas has no estimate here, and may be what limits this step."], "run_times": ["a search for a fragment's layers with the learned potential PET-MAD (162 atoms): 2,649 s on 16 vCPUs (AMD EPYC).", "anneals by molecular dynamics, and relaxations with a learned potential, and not DFT (112 atoms): 134 s on one shared H100.", "relaxations with a learned potential, and not DFT (112 atoms): 1 s on one shared H100.", "rev-vdW-DF2 relaxation of a slab in our DFT code, 4 runs (112 atoms): 78 to 91 s each on 16 vCPUs (AMD EPYC).", "rev-vdW-DF2 single point on a slab in our DFT code, with a search for lower electronic states, 4 runs (112 to 147 atoms): 61 to 3,608 s each on 16 vCPUs (AMD EPYC, Intel Xeon).", "a search for a fragment's poses with the learned potential PET-MAD (135 atoms): 2,110 s on 16 vCPUs (AMD EPYC).", "a search for a step's saddles with the learned potential PET-MAD, 2 runs (135 to 147 atoms): 1,337 to 2,109 s each on 16 vCPUs (AMD EPYC, Intel Xeon).", "a search for a fragment's poses among spectators with the learned potential PET-MAD (147 atoms): 2,399 s on 16 vCPUs (AMD EPYC).", "rev-vdW-DF2 search for a saddle and its ends in our DFT code, with the learned potential PET-MAD choosing the steps (147 atoms): 1,762 s on 16 vCPUs (AMD EPYC).", "r²SCAN+rVV10 single point on a slab in our DFT code, with a search for lower electronic states, 2 runs (112 to 147 atoms): 282 to 946 s each on 16 vCPUs (AMD EPYC, Intel Xeon).", "optB88-vdW single point on a slab in our DFT code, with a search for lower electronic states, 2 runs (112 to 147 atoms): 129 to 227 s each on 16 vCPUs (AMD EPYC, Intel Xeon).", "RPBE single point on a slab in our DFT code, with a search for lower electronic states, 2 runs (112 to 147 atoms): 79 to 124 s each on 16 vCPUs (AMD EPYC, Intel Xeon).", "rev-vdW-DF2 force constants of an adsorbate by finite differences in our DFT code, 6 runs (147 atoms): 1,624 to 4,981 s each on 16 vCPUs (AMD EPYC, Intel Xeon)."]}